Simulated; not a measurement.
{"formula": "ScAsS3", "space_group": "Pnma", "property": "point defect", "of": {"defect": "N on S's site", "site": ["S", "4c", 0.304, 0.25, 0.2062]}, "method": {"name": "HSE06 supercell at one k-point, with the atoms held where r²SCAN+rVV10 left them after a search in PBEsol, and corrected for its size", "program": "VASP 6.6.1, with our DFT code for the band gap and the permittivities, and pydefect 0.10.1 for the correction"}, "notes": ["Only the nearest neighbours are listed, so longer bonds may be left out."], "caution": "The crystal's structure or ground state is in some doubt; see the notes after the results.", "values": {"host_band_gap_eV": 1.59, "stable_charges": [1, -1], "transition_levels": [{"charges": "+1/-1", "above_valence_band_eV": 0.66, "below_conduction_band_eV": 0.93}]}, "structure": {"cell": {"a": 9.532, "b": 3.614, "c": 12.889}, "sites": [["Sc", "4c", 0.1503, 0.25, 0.0364], ["As", "4c", 0.0607, 0.25, 0.639], ["S", "4c", 0.1624, 0.25, 0.478], ["S", "4c", 0.304, 0.25, 0.2062], ["S", "4c", 0.4926, 0.25, 0.6183]], "relaxed_in": "r²SCAN+rVV10", "starting_structure": "a calculated one from the Alexandria database"}, "ground_state": {"method": "r²SCAN+rVV10", "program": "our DFT code", "energy_above_hull_meV_per_atom": 48, "magnetic_order": "none"}, "notes_on_the_results": {"notes": ["Charges from +1 to −1 were calculated, in a supercell of 60 atoms whose images lie 9.5 Å apart. There, at one mean-value k-point, away from Γ, VASP relaxed twelve defect structures with PBEsol, and then, with r²SCAN+rVV10, the best at each charge that the defect held. A relaxation stops, often at its first step in the second functional, once it is predicted to gain under 4 meV more in the first or 8 meV in the second, and that gain is counted. One that runs out of steps may have up to 50 meV left. The size correction (after Kumagai and Oba) uses a static permittivity of 14 to 21 by axis. Of three sites it is on the one that is lowest at a charge of −1, by 0.17 and 0.18 eV in PBEsol. Its other charges were started only there, and on another site its levels may differ.", "VASP then ran HSE06 on three of the defect's structures and on the perfect cell, with the atoms held. Those are the states that were stable in r²SCAN or might become so, and the hybrid hasn't tested any other charge. The valence-band top is the perfect cell's highest level, moved by r²SCAN's step from its k-point to the true top, and the gap of 1.6 eV is HSE06's by our DFT code.", "As the Fermi level rises through the gap, the defect's charge goes from +1 to −1. (+1/−1) lies 0.66 eV above the valence-band top and 0.93 eV below the conduction-band bottom. It takes more than one electron at once (negative U), and there the charge 0 lies 0.41 eV higher.", "Counting from the valence-band top, the study from r²SCAN+rVV10's energies, in the same gap, has (+1/−1) at 0.56 eV.", "At a charge of −1, it has 2 As at 1.86 Å and 1 Sc at 2.17 Å, where S had 2 As at 2.38 Å and 1 Sc at 2.63 Å, and lies 0.6 Å off the site. At a charge of +1, it has 1 S at 1.78 Å, 2 As at 1.98 Å and 1 Sc at 2.37 Å, where S had 2 As at 2.38 Å and 1 Sc at 2.63 Å, and lies 1.5 Å off the site, and 2 As atoms have moved 0.9 to 1.0 Å off their sites.", "The remaining notes are on the crystal's structure and ground state.", "At its size, the gap in r²SCAN+rVV10 is typically 20 to 40% too narrow, by our tests, and can be under half the real one."], "on_the_method": {"known_error": "Only two deep acceptors' levels were checked, which were 0.06 and 0.13 eV deeper than measured."}}, "run_times": {"this_property": ["Our DFT code, r²SCAN single point, 2 runs (20 atoms): 14 s (20 k-points) and 29 s (84 k-points) on 4 vCPUs (AMD EPYC).", "Our DFT code, r²SCAN single point with band energies (20 atoms, 20 k-points, bands at 66 k-points): 11 s on 16 vCPUs (AMD EPYC).", "Our DFT code, r²SCAN single point with band energies, 5 runs (20 atoms): from 13 s (20 k-points, bands at 5 k-points) to 19 s (20 k-points, bands at 14 k-points) on 4 vCPUs (AMD EPYC), summing to 83 s.", "Our DFT code, HSE06 single point with band energies (20 atoms, 48 k-points, bands at 2 k-points): 2.0 min on 32 vCPUs (AMD EPYC).", "Our DFT code, r²SCAN DFPT Γ-point phonons, permittivity and Born charges with their ground state (20 atoms, 60 k-points, further k-points of its own for the field's response): 2.6 min on 16 vCPUs (AMD EPYC).", "pydefect, finite-size charge corrections, 15 runs: 2 to 4 s each on 4 vCPUs, summing to 36 s.", "Its runs, timed or not, include those on the perfect crystal, and the semilocal search for the defect's structures."]}}